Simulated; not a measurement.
{"formula": "K2ReF6", "space_group": "P4_2/mnm", "property": "relaxed structure and formation energy", "method": {"name": "r²SCAN", "program": "dft", "known_error": "On oxides and halides in our tests, it missed measured formation enthalpies by 0.07 eV per atom and volumes by 1% on average. Its competing phases and elements may have used any of our builds. Put on one zero, their energies agreed within 0.13 meV per atom in nine of ten, but about one magnetic run in fifty ended in another state."}, "notes": ["A learned potential took the relaxation's first steps, and DFT finished it. No distortion of lower symmetry was looked for, except any that an order of spins or orbitals brings, so the crystal may be unstable against one.", "The values with spin–orbit coupling rest on a further run, with no atom moved and the spins started along c. All the others leave it out.", "The hull is built from a list of measured and predicted phases of these elements, in the same method. Most of those were relaxed by a learned potential and then loosely by DFT, which in a few left the potential's cell as it was.", "In our tests the cohesive energies of 22 transition metals missed by 0.4 eV per atom on average, and a compound carries its elements' errors in proportion.", "A label such as F1 counts that element's sites, in the structure's order.", "The formation energy is relative to bcc K, hcp Re and F₂ molecules.", "With spin–orbit coupling a gap in r²SCAN is usually too narrow, so it needn't be nearer the real one than the gap without.", "The magnetic orders were compared without spin–orbit coupling, which is strong on Re, and can change which is lowest.", "r²SCAN can choose the wrong magnetic order, or give one to a crystal that really has none."], "caution": "Some of these results are doubtful; see the notes after them.", "structure": {"cell": {"a": 5.499, "c": 11.196}, "sites": [["K", "4e", 0, 0, 0.3372], ["Re", "2a", 0, 0, 0], ["F", "4f", 0.2524, 0.2524, 0], ["F", "8j", 0.3288, 0.3288, 0.3709]], "relaxed_in": "r²SCAN", "before_relaxation": {"source": "a calculated one from the Open Quantum Materials Database", "space_group": "P4_2/mnm", "cell": {"a": 5.31, "c": 10.962}, "sites": [["K", "4e", 0, 0, 0.3346], ["Re", "2a", 0, 0, 0], ["F", "4f", 0.2619, 0.2619, 0], ["F", "8j", 0.3238, 0.3238, 0.3662]]}}, "values": {"formation_energy_eV_per_atom": -2.743, "energy_above_hull_meV_per_atom": 31, "cohesive_energy_eV_per_atom": 4.36, "band_gap_eV": 2.69, "gap_is_direct": false, "least_direct_gap_eV": 3.74, "density_g_per_cm3": 3.71, "volume_Å3_per_atom": 18.81, "magnetic_order": "ferromagnetic", "kind_of_order_is_decided_in_this_method": false, "net_moment_μB_per_formula_unit": 3.0, "formation_energy_with_spin_orbit_eV_per_atom": -2.736, "band_gap_with_spin_orbit_eV": 2.34, "dimensions_of_bonding": 3, "is_polar": false, "nearest_neighbours_Å": {"Re–F": 1.96, "K–F": 2.58}, "neighbours": {"K": "6 F (2 at 2.58, 2 at 2.65 and 2 at 2.68 Å)", "Re": "6 F (2 at 1.96 and 4 at 1.97 Å) [ReF₆ octahedron, angles 85 to 95°]", "F1": "1 Re at 1.96 Å and 2 K at 2.65 Å", "F2": "1 Re at 1.97 Å and 2 K at 2.58 and 2.68 Å"}, "shortest_distances_of_other_pairs_Å": {"K–K": 3.65, "K–Re": 3.77}, "lowest_mixture_of_other_formulas": [{"formula": "K2ReF7", "space_group": "P2_1/c", "share_of_atoms": 0.889, "formation_energy_eV_per_atom": -2.771, "structure_is_by_analogy": true}, {"formula": "KF", "space_group": "Fm-3m", "share_of_atoms": 0.089, "formation_energy_eV_per_atom": -2.929, "structure_is_from": "the Materials Project"}, {"formula": "Re", "share_of_atoms": 0.022}], "energy_above_that_mixture_meV_per_atom": -20}, "measured": ["Measured on K2ReF6 (P-3m1): volume 15.34 Å³/atom (diffraction)."], "notes_on_the_results": {"notes": ["The lowest orders that were compared lie within 1 meV per magnetic atom of each other, so in this method the crystal would order only below about 10 K, if at all, unless other pairs of spins couple more strongly.", "The crystal lies 31 meV per atom above another structure of this formula, a measured one (COD 2106284) in space group P-3m1. That structure has a formation energy of −2.774 eV per atom and 14.9 Å³ per atom, and is listed with 9 atoms in its primitive cell. On its own mesh of k-points, that structure's gap is 2.5 eV in r²SCAN (a full calculation may find another magnetic order, and a gap that differs by about 1 eV).", "The relaxed crystal is itself among the listed phases, one from OQMD.", "The magnetic order is undecided, since the lowest states are too close to rank with confidence.", "The band gap runs from the top of the valence bands at Γ in the majority spin to the bottom of the conduction bands at Γ in the other. The least direct gap within one spin lies at Γ.", "Without a U, the gap in r²SCAN of a compound with moments on an open d shell can be several times too narrow."]}, "run_times": {"relaxation_and_ground_state": ["The learned potential PET-MAD, first guess at the structure, which DFT may not use (18 atoms): 10 s on 4 vCPUs (Intel Xeon).", "r²SCAN single point, 6 runs: from 11 s (18 atoms, 32 k-points, light settings) to 41 s (36 atoms, 18 k-points, spin-polarised, light settings) on 4 vCPUs (Intel Xeon), summing to 2.1 min.", "r²SCAN single point, 4 runs (spin-polarised): from 12 s (36 atoms, 16 k-points, light settings) to 42 s (18 atoms, 128 k-points) on 16 vCPUs (Intel Xeon), summing to 87 s.", "r²SCAN relaxation (18 atoms, 32 k-points, spin-polarised, 4 steps): 12 s on 16 vCPUs (Intel Xeon).", "r²SCAN single point with band energies, 2 runs (18 atoms, 128 k-points, spin-polarised): 15 s (bands at 3 k-points) and 26 s (bands at 43 k-points) on 16 vCPUs (Intel Xeon).", "r²SCAN single point with band energies (18 atoms, 16 k-points, bands at 10 k-points, spin-polarised): 23 s on 4 vCPUs (Intel Xeon).", "r²SCAN+SOC single point with band energies, 2 runs (18 atoms, 16 k-points): 19 s (bands at 10 k-points) and 20 s (with a search for the band edges over many further k-points) on 16 vCPUs (Intel Xeon).", "Together these used 58 vCPU-minutes."]}}